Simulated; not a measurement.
{"material": "Hf₃Si₂ on InAs(001)", "family": "semiconductors under one contact", "design": {"semiconductor": "InAs", "face": "(001)", "contact": "Hf3Si2"}, "name": "Hf₃Si₂ on InAs(001)", "semiconductor": "InAs", "semiconductor_face": "(001)", "contact": "Hf3Si2", "contact_structure": "U₃Si₂ type", "contact_space_group": "P4/mbm", "spin": "none, so any magnetic order is left out", "terminating_element": null, "segregated_element": null, "method": "Periodic cells of alternating semiconductor and contact, each with two interfaces and its own orientation of the contact, which takes the strain. The learned potential PET-MAD chose each cell's endings and arrangement. Our DFT code then relaxed all but the semiconductor's middle in r²SCAN (PAW, 480 eV). A barrier joins r²SCAN's Fermi level to the bulk's HSE06 band edges through the electrostatic potential in that middle, with spin–orbit coupling in the valence edge. It and the interface energy are means of the cell's two interfaces. The interface energy is against the bulk semiconductor and the strained contact, whose strain energy is the learned potential's, at the chemical potentials given, which are in the middle of any range that is left free, and against the pure element for any added atoms. That with no reservoir has each cell at the potentials that favour it least, of those that the two crystals allow. A relaxation has settled once its forces are under 0.12 eV/Å and the next step promises under 0.03 eV, or once they are under 0.35 eV/Å and two steps have gained under 0.03 eV.", "check_against_measurements": {"summary": "The calculated electron barriers were compared with 84 published values, for cleanly laid metals and a few silicides on 16 semiconductors, and their difference between two semiconductors under one contact was 0.42 eV off (root mean square), or 0.38 eV without two partly finished cases. Diamond, SiC, GaN and ZnO were then set aside, as their barriers had been 0.6 to 1.2 eV off in separate checks of changing the contact, and on the other eleven it was 0.30 eV off, against 0.58 eV for predicting none, with barriers that were 0.16 eV too low on average, and nearly 0.4 eV on ZnS, ZnTe and CdTe. The difference between two contacts on one III–V crystal was worse than predicting none, and so was that between two nitrides or other such compounds on Si or Ge. On Ge, counting a later comparison, six of the seven contacts that were calculated under 0.35 eV measure 0.49 to 0.60. The ordered alloys, InAs, GaSb, AlSb, AlP, BP, BAs, BeTe, CdSe, the polar faces of CdS, compound contacts on any of these but Si and Ge, hole barriers, interface energies and the effect of changing the face are unchecked.", "properties": {"electron barrier": {"bar": "missed, with an error in a change of 0.42 eV, against a bar of 0.40 and 1.50 for predicting no change, once two partly finished cases are counted", "least_change_taken_as_resolved": "0.45 eV"}}, "failed": {"a barrier's change between two contacts on one III–V crystal": "an error in a change of 0.22 eV, against a bar of 0.40 and 0.17 for predicting no change", "a barrier's change between two nitrides or other such compounds on Si or Ge": "an error in a change of 0.36 eV, against a bar of 0.40 and 0.26 for predicting no change"}}, "notes": ["with one cell, the barrier is that of the arrangement found, and another search could give a different one", "arsenic's chemical potential is against its layers as r²SCAN relaxed them, which lie much further apart than in grey arsenic", "every interface is clean and at 0 K; the search lets the outer 3 to 4 Å of each crystal mix, which for a reactive metal can take up most or all of the contact, as that may be only 11 Å thick", "the search is short and can miss the lowest arrangement, and the barriers have no image lowering or band bending", "the k-mesh is shifted to leave out the zone's centre, so states at a band's very edge aren't sampled; a negative barrier means that the Fermi level lies in the band, and its size is rough", "VASP supplied the band edges' small steps from the k-mesh to the true extrema, and the spin–orbit shift"], "caution": "Some of these results are doubtful; see the notes after them.", "electron_barrier_eV": -0.38, "hole_barrier_eV": 0.63, "hse06_band_gap_eV": 0.25, "interface_energy_J_per_m2": 0.02, "interface_energy_with_no_reservoir_J_per_m2": 0.77, "values_are": "means over the cells", "cells_without_a_result": 0, "barrier_standard_error_eV": 0.14, "barrier_standard_error_is": "from the 0.14 eV by which such a contact's cells usually scatter", "chemical_potentials_against_the_elements_eV": {"In": -0.39, "As": -0.39, "Hf": -0.7, "Si": -1.05}, "cells": [{"contact_face": "(001)", "contact_strains_percent": [-2.5, -2.5], "area_angstrom2": 93.3, "formula": "As48Hf44In40Si24", "electron_barrier_eV": -0.38, "hole_barrier_eV": 0.63, "interface_energy_J_per_m2": 0.02, "rough_electron_barriers_at_the_semiconductors_upper_and_lower_faces_from_the_field_in_its_middle_eV": [-0.3, -0.45], "k_mesh": [4, 4, 1], "largest_force_eV_per_angstrom": 0.079, "relaxation_settled": true, "thickest_mixed_layer_angstrom": 0.0, "contact_atoms": 68, "contact_atoms_over_3.6_angstrom_from_the_semiconductors": 45, "structure_from_the_learned_potential": {"lattice_angstrom": [[4.319, 8.638, 0.0], [-8.638, 4.319, 0.0], [3.664, -3.207, 38.961]], "species": ["Hf", "Hf", "Hf", "Hf", "Si", "Si", "Si", "Si", "Si", "Si", "Si", "Si", "Hf", "Hf", "Hf", "Hf", "Hf", "Hf", "Hf", "Hf", "As", "As", "As", "As", "As", "As", "As", "In", "In", "In", "In", "In", "As", "As", "As", "As", "As", "In", "In", "In", "In", "In", "As", "As", "As", "As", "As", "In", "In", "In", "In", "In", "As", "As", "As", "As", "As", "In", "In", "In", "In", "In", "As", "As", "As", "As", "As", "In", "In", "In", "In", "In", "As", "As", "As", "As", "As", "In", "In", "In", "In", "In", "As", "As", "As", "As", "As", "In", "In", "In", "In", "In", "As", "As", "As", "As", "As", "In", "In", "In", "In", "In", "As", "As", "As", "As", "As", "As", "Hf", "Hf", "Hf", "Hf", "Hf", "Hf", "Hf", "Hf", "Si", "Si", "Si", "Si", "Si", "Si", "Hf", "Si", "Si", "Hf", "Hf", "Hf", "Hf", "Hf", "Hf", "Hf", "Hf", "Hf", "Hf", "Hf", "Si", "Si", "Si", "Si", "Si", "Si", "Si", "Si", "Hf", "Hf", "Hf", "Hf", "Hf", "Hf", "Hf", "Hf", "Hf", "Hf", "Hf", "Hf"], "cartesian_positions_angstrom": [[1.12, 4.941, -16.744], [-1.037, 11.408, -16.692], [3.275, 9.268, -16.702], [-3.192, 7.088, -16.694], [-5.349, 10.88, -16.664], [-5.904, 7.072, -16.666], [-6.976, 4.932, -16.653], [-3.205, 4.41, -16.613], [-3.209, 9.8, -16.622], [-1.057, 3.346, -16.589], [0.593, 9.239, -16.576], [-0.476, 7.097, -16.628], [0.733, 2.407, -14.83], [-3.57, 11.876, -14.815], [-1.417, 8.868, -14.775], [-2.878, 2.422, -14.742], [-5.071, 8.841, -14.847], [-1.371, 5.446, -14.69], [-4.98, 5.26, -14.758], [1.641, 7.36, -14.709], [1.085, 4.808, -13.939], [-1.142, 11.335, -13.842], [3.28, 9.369, -13.794], [-3.314, 7.213, -13.863], [-3.158, 4.41, -12.881], [-4.66, 10.456, -12.826], [-0.142, 7.617, -12.773], [-6.512, 6.326, -12.042], [-2.278, 2.204, -11.5], [-2.436, 10.805, -11.393], [-1.903, 6.286, -11.289], [1.94, 6.576, -11.23], [-6.45, 4.42, -10.069], [-6.57, 8.464, -10.132], [-1.979, 4.198, -9.701], [-2.251, 8.585, -9.958], [2.124, 8.778, -9.844], [-4.32, 4.334, -8.42], [-4.453, 8.63, -8.476], [0.185, 4.245, -8.269], [-8.568, 4.326, -8.421], [-0.093, 8.672, -8.369], [-0.019, 10.826, -6.879], [-4.334, 6.497, -6.912], [-4.332, 10.781, -6.931], [0.026, 2.092, -6.826], [0.018, 6.482, -6.887], [2.16, 6.478, -5.344], [-2.16, 2.16, -5.344], [-2.16, 6.478, -5.344], [-2.16, 10.797, -5.344], [-6.478, 6.478, -5.344], [2.16, 8.638, -3.818], [-2.16, 4.319, -3.818], [-2.16, 8.638, -3.818], [-6.478, 4.319, -3.818], [2.16, 4.319, -3.818], [-4.319, 8.638, -2.29], [0.0, 0.0, -2.29], [0.0, 4.319, -2.29], [0.0, 8.638, -2.29], [-4.319, 4.319, -2.29], [-4.319, 10.797, -0.764], [0.0, 2.16, -0.764], [0.0, 6.478, -0.764], [-4.319, 2.16, -0.764], [-4.319, 6.478, -0.764], [-2.16, 6.478, 0.764], [-2.16, 10.797, 0.764], [-6.478, 6.478, 0.764], [2.16, 6.478, 0.764], [-2.16, 2.16, 0.764], [-2.16, 8.638, 2.29], [-6.478, 4.319, 2.29], [2.16, 4.319, 2.29], [2.16, 8.638, 2.29], [-2.16, 4.319, 2.29], [0.0, 4.319, 3.818], [0.0, 8.638, 3.818], [-4.319, 4.319, 3.818], [-4.319, 8.638, 3.818], [4.319, 8.638, 3.818], [0.0, 6.478, 5.344], [-4.319, 2.16, 5.344], [-4.319, 6.478, 5.344], [-4.319, 10.797, 5.344], [0.0, 2.16, 5.344], [-6.461, 6.319, 6.9], [2.17, 6.437, 6.807], [-2.133, 2.173, 6.827], [-2.187, 6.66, 6.843], [-2.187, 10.886, 6.906], [2.193, 8.584, 8.306], [-2.23, 4.408, 8.265], [-6.422, 8.585, 8.333], [-2.521, 8.754, 8.5], [-6.63, 4.298, 8.625], [-0.135, 8.86, 9.477], [-0.039, 4.568, 9.579], [-4.309, 4.167, 9.838], [-4.706, 8.91, 10.324], [3.132, 7.878, 10.71], [-7.776, 5.348, 11.03], [-3.106, 1.991, 11.088], [0.243, 6.778, 11.112], [-3.805, 6.001, 11.989], [0.497, 3.839, 12.118], [-1.821, 10.37, 12.15], [2.246, 5.78, 12.898], [0.127, 8.698, 12.941], [-1.264, 1.982, 12.956], [-6.313, 6.415, 12.986], [-3.539, 12.151, 13.001], [-1.348, 5.636, 13.021], [-4.305, 3.515, 13.035], [-3.435, 8.506, 13.031], [-5.478, 8.217, 14.805], [-2.229, 3.852, 14.807], [-1.668, 7.662, 14.815], [0.489, 6.602, 14.808], [-4.41, 10.369, 14.818], [-6.033, 4.427, 14.842], [2.618, 8.213, 14.862], [-8.17, 5.506, 14.858], [-3.302, 1.722, 14.857], [0.471, 3.896, 14.894], [-3.85, 6.038, 14.92], [-1.695, 10.363, 14.965], [-1.264, 2.054, 16.722], [-3.433, 8.532, 16.7], [2.206, 5.728, 16.708], [-4.27, 3.568, 16.715], [0.151, 8.621, 16.723], [-6.336, 6.482, 16.709], [-3.536, 12.104, 16.718], [-1.355, 5.618, 16.698], [-8.153, 5.502, 18.587], [-1.676, 7.658, 18.573], [-3.303, 1.744, 18.583], [-5.463, 8.225, 18.582], [0.461, 6.59, 18.583], [-6.027, 4.438, 18.585], [-4.398, 10.357, 18.587], [-2.237, 3.877, 18.581], [0.47, 3.89, 18.581], [-1.693, 10.368, 18.579], [2.63, 8.206, 18.602], [-3.85, 6.048, 18.585], [-1.262, 2.052, 20.448], [-3.422, 8.547, 20.444], [2.212, 5.723, 20.468], [-4.286, 3.561, 20.455], [0.144, 8.63, 20.443], [-6.341, 6.479, 20.455], [-3.524, 12.104, 20.473], [-1.353, 5.621, 20.446]]}, "structure_relaxed_in_r2scan": {"lattice_angstrom": [[4.319, 8.638, 0.0], [-8.638, 4.319, 0.0], [3.675, -3.229, 38.963]], "species": ["Hf", "Hf", "Hf", "Hf", "Si", "Si", "Si", "Si", "Si", "Si", "Si", "Si", "Hf", "Hf", "Hf", "Hf", "Hf", "Hf", "Hf", "Hf", "As", "As", "As", "As", "As", "As", "As", "In", "In", "In", "In", "In", "As", "As", "As", "As", "As", "In", "In", "In", "In", "In", "As", "As", "As", "As", "As", "In", "In", "In", "In", "In", "As", "As", "As", "As", "As", "In", "In", "In", "In", "In", "As", "As", "As", "As", "As", "In", "In", "In", "In", "In", "As", "As", "As", "As", "As", "In", "In", "In", "In", "In", "As", "As", "As", "As", "As", "In", "In", "In", "In", "In", "As", "As", "As", "As", "As", "In", "In", "In", "In", "In", "As", "As", "As", "As", "As", "As", "Hf", "Hf", "Hf", "Hf", "Hf", "Hf", "Hf", "Hf", "Si", "Si", "Si", "Si", "Si", "Si", "Hf", "Si", "Si", "Hf", "Hf", "Hf", "Hf", "Hf", "Hf", "Hf", "Hf", "Hf", "Hf", "Hf", "Si", "Si", "Si", "Si", "Si", "Si", "Si", "Si", "Hf", "Hf", "Hf", "Hf", "Hf", "Hf", "Hf", "Hf", "Hf", "Hf", "Hf", "Hf"], "cartesian_positions_angstrom": [[1.088, 4.971, -16.741], [-1.061, 11.424, -16.71], [3.25, 9.289, -16.713], [-3.213, 7.11, -16.725], [-5.381, 10.904, -16.686], [-5.928, 7.102, -16.679], [-7.003, 4.949, -16.677], [-3.235, 4.428, -16.658], [-3.238, 9.818, -16.634], [-1.082, 3.362, -16.606], [0.57, 9.274, -16.583], [-0.505, 7.122, -16.66], [0.707, 2.422, -14.833], [-3.576, 11.902, -14.824], [-1.437, 8.868, -14.773], [-2.906, 2.464, -14.733], [-5.092, 8.871, -14.843], [-1.387, 5.431, -14.73], [-5.009, 5.275, -14.801], [1.59, 7.395, -14.74], [1.073, 4.834, -13.93], [-1.145, 11.367, -13.877], [3.253, 9.362, -13.858], [-3.33, 7.191, -13.931], [-3.217, 4.574, -12.873], [-4.602, 10.455, -12.796], [-0.152, 7.661, -12.744], [-6.523, 6.359, -12.039], [-2.414, 2.167, -11.59], [-2.363, 10.786, -11.405], [-1.808, 6.25, -11.223], [1.966, 6.587, -11.276], [-6.432, 4.415, -10.057], [-6.569, 8.494, -10.119], [-2.001, 4.118, -9.713], [-2.229, 8.573, -9.925], [2.13, 8.771, -9.848], [-4.31, 4.335, -8.42], [-4.447, 8.64, -8.48], [0.166, 4.238, -8.288], [-8.565, 4.325, -8.437], [-0.067, 8.662, -8.36], [-0.017, 10.826, -6.862], [-4.332, 6.501, -6.897], [-4.331, 10.788, -6.914], [0.026, 2.089, -6.819], [0.014, 6.471, -6.87], [2.16, 6.478, -5.344], [-2.16, 2.16, -5.344], [-2.16, 6.478, -5.344], [-2.16, 10.797, -5.344], [-6.478, 6.478, -5.344], [2.16, 8.638, -3.818], [-2.16, 4.319, -3.818], [-2.16, 8.638, -3.818], [-6.478, 4.319, -3.818], [2.16, 4.319, -3.818], [-4.319, 8.638, -2.29], [0.0, 0.0, -2.29], [0.0, 4.319, -2.29], [0.0, 8.638, -2.29], [-4.319, 4.319, -2.29], [-4.319, 10.797, -0.764], [0.0, 2.16, -0.764], [0.0, 6.478, -0.764], [-4.319, 2.16, -0.764], [-4.319, 6.478, -0.764], [-2.16, 6.478, 0.764], [-2.16, 10.797, 0.764], [-6.478, 6.478, 0.764], [2.16, 6.478, 0.764], [-2.16, 2.16, 0.764], [-2.16, 8.638, 2.29], [-6.478, 4.319, 2.29], [2.16, 4.319, 2.29], [2.16, 8.638, 2.29], [-2.16, 4.319, 2.29], [0.0, 4.319, 3.818], [0.0, 8.638, 3.818], [-4.319, 4.319, 3.818], [-4.319, 8.638, 3.818], [4.319, 8.638, 3.818], [0.0, 6.478, 5.344], [-4.319, 2.16, 5.344], [-4.319, 6.478, 5.344], [-4.319, 10.797, 5.344], [0.0, 2.16, 5.344], [-6.458, 6.298, 6.905], [2.167, 6.448, 6.85], [-2.136, 2.149, 6.868], [-2.179, 6.621, 6.866], [-2.162, 10.886, 6.884], [2.21, 8.58, 8.375], [-2.247, 4.386, 8.309], [-6.394, 8.572, 8.348], [-2.486, 8.748, 8.462], [-6.714, 4.262, 8.552], [-0.135, 8.869, 9.539], [-0.014, 4.513, 9.608], [-4.416, 4.202, 9.819], [-4.635, 8.934, 10.335], [3.092, 7.842, 10.832], [-7.938, 5.438, 11.166], [-3.147, 2.07, 11.101], [0.212, 6.761, 11.148], [-3.847, 6.0, 12.02], [0.484, 3.868, 12.195], [-1.854, 10.381, 12.161], [2.232, 5.781, 12.948], [0.101, 8.711, 12.969], [-1.32, 2.008, 13.003], [-6.343, 6.43, 13.052], [-3.545, 12.187, 13.058], [-1.394, 5.622, 13.046], [-4.344, 3.545, 13.064], [-3.45, 8.498, 13.044], [-5.504, 8.228, 14.855], [-2.256, 3.87, 14.862], [-1.694, 7.671, 14.853], [0.466, 6.618, 14.852], [-4.433, 10.376, 14.85], [-6.05, 4.435, 14.902], [2.599, 8.223, 14.895], [-8.201, 5.51, 14.916], [-3.326, 1.724, 14.901], [0.444, 3.898, 14.942], [-3.873, 6.049, 14.956], [-1.704, 10.373, 14.988], [-1.301, 2.07, 16.753], [-3.46, 8.543, 16.716], [2.193, 5.732, 16.727], [-4.277, 3.567, 16.75], [0.115, 8.614, 16.747], [-6.365, 6.474, 16.739], [-3.554, 12.114, 16.732], [-1.375, 5.635, 16.73], [-8.175, 5.508, 18.598], [-1.706, 7.667, 18.592], [-3.327, 1.742, 18.602], [-5.481, 8.225, 18.591], [0.446, 6.592, 18.6], [-6.042, 4.44, 18.597], [-4.416, 10.367, 18.595], [-2.25, 3.887, 18.602], [0.453, 3.896, 18.606], [-1.712, 10.374, 18.6], [2.614, 8.214, 18.613], [-3.869, 6.047, 18.581], [-1.295, 2.06, 20.447], [-3.46, 8.56, 20.453], [2.21, 5.721, 20.482], [-4.295, 3.564, 20.468], [0.119, 8.61, 20.46], [-6.356, 6.461, 20.456], [-3.536, 12.109, 20.479], [-1.371, 5.641, 20.464]]}}], "notes_on_the_results": {"notes": ["in cell 1 the two interfaces together are rich in the semiconductor's anions, as the search could choose among a face's endings and add atoms; a real contact with fewer to draw on could have another barrier", "at electron barriers under 0.11 eV the Fermi level is inside r²SCAN's own conduction band, whose electrons may hold the barrier up", "the search could add or remove atoms at the chemical potentials given, as if from a reservoir, and the interface energy includes what that gained; had the two crystals been their only source, with pure elements left over, the same cells would give 0.77 J/m², or less if those elements reacted in turn"]}, "run_times": ["structure search with the learned potential PET-MAD, 2 runs (156 to 176 atoms): 1,068 to 1,144 s each on 16 vCPUs (AMD EPYC).", "r²SCAN relaxation in our DFT code (156 atoms): 719 s on 16 vCPUs (AMD EPYC).", "r²SCAN single point in our DFT code (156 atoms): 1,203 s on 60 vCPUs (Intel Xeon)."]}